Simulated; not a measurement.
{"property": "cleavage", "host": "TiAl3", "host_structure": "D0₂₂", "plane": "(0 0 1)", "series": ["The cleavage of D0₂₂ TiAl3", "The cleavage of D0₂₂ crystals on (0 0 1)"], "definition": "The work of separation is the energy to part the crystal at a cut, per unit area, and so is the sum of the two new faces' energies. The rigid one moves the two sides apart with no atom relaxed, and the traction is its slope with the opening. The cut is the one with the lowest relaxed work that was found in the plane's own cell, and the lowest work also counts any wider cell that was searched. Griffith's toughness is the stress intensity at which a sharp mode-I crack on this plane releases the lowest work, by anisotropic elasticity in plane strain. It is given as a range over the directions of the crack's front. It leaves out lattice trapping and plastic flow, so a ductile metal's real toughness is far higher. The z axis is the plane's normal, so a slab's upper face is (0 0 1).", "method": "r²SCAN in VASP 6.6.1 (a patched build), on 16 atoms that are 17.1 Å thick, in a cell of 3.82 × 3.82 Å, with about 12.5 Å of vacuum once they're apart. The learned potential PET-MAD ranked 3 cuts of the plane's own cell, and searched the lowest for other forms, in 62 relaxations from shakes and bursts of heat. It searched 2 doubled cells and the 2×2 one likewise, for reconstructions and stepped cuts, in 530 more. r²SCAN then relaxed the starts that are listed, and every value and structure here is DFT's. No atom was added or removed, and a reconstruction of a longer period would be missed. Proposed forms in which a layer peels off were left out, since in a metastable crystal they begin another phase. So were clean faces on which the search's heat or hard shakes had put an atom on another element's site, or sunk one metal below another, which takes diffusion. The slab's middle, with 4 of its atoms, was held as in the crystal. The rest was relaxed on 64 k-points, and the energy is on 162 k-points, with Methfessel–Paxton smearing of 0.2 eV and, where its faces differ, a dipole correction. A relaxation had that only if the slab has a gap and its two vacuum levels differ by over 1 eV. The closed cell has the same points in the plane, and its cut was opened by lengthening its third vector, with fewer points along that as it opens, which can move the curve's tail by up to 3% of the work. All values are from plane waves to 600 eV and the PAW datasets Ti_sv_GW and Al. Stresses were corrected for the basis's Pulay stress. Moments, parallel on each face, were tried on any d elements among the atoms that lose bonds. A magnetic state is given if it's over 4 meV lower, so where moments are just setting in, a traction can be too high by a few per cent of the peak. PBEsol, RPBE and r²SCAN+rVV10 repeated the key energies, and the traction at r²SCAN's peak, as single points on its structures, strained to their own lattices, but for r²SCAN+rVV10, which is on r²SCAN's. The other functionals had the starting moments of r²SCAN's magnetic states, and tried no others. Bader's charges are from critic2. Neighbours are listed out to 3.30 Å, or to 1.22 times the nearest one's distance if that is more, and gaps are those on the k-mesh. There is no spin–orbit coupling, zero-point motion or temperature.", "known_errors": "The main method missed its check against published measurements, most of them taken from abstracts or at second hand: Griffith's toughness was off by 64% (1.3 MPa√m) at the median of 12 measured planes of metallic crystals, and too low in 9, as plastic flow adds to the real one, and the order was right in 60% of the pairs whose measurements differ by over 30%. The plane of lowest toughness was one that is seen to cleave most readily in 36 of 47 crystals. In a sample of planes, a finer k-mesh or a thicker slab moved the work by under 1%, but by 3% where a face reconstructs deeply. Single points in a second code, our DFT code, on the same structures gave most works within 2%, and all within about 4%. With dispersion a slab still attracts its images: twice the vacuum raised such functionals' works by up to 0.013 J/m², which is 3% of a layered crystal's. A harder search of the wider cells was then added wherever a wider form competes, except in metallic elements, but such a plane may have a still lower one. The traction is that of the cut of the lowest rigid work, and on the learned potential another cut's peak is over 10% lower in 4% of planes.", "doubts": ["Some of these results are doubtful; see the notes after them."], "rigid_work_of_separation_J_per_m2": {"r2SCAN": 3.91, "PBEsol": 4.04, "RPBE": 3.41, "r2SCAN+rVV10": 4.26}, "relaxed_work_of_separation_J_per_m2": {"r2SCAN": 3.81, "PBEsol": 3.98, "RPBE": 3.36, "r2SCAN+rVV10": 4.16}, "agreement_on_the_lowest_work": "The methods span 0.8 J/m², or 21% of their mean size.", "peak_traction_GPa": {"r2SCAN": 24.2, "PBEsol": 23.5, "RPBE": 20.9, "r2SCAN+rVV10": 24.7}, "agreement_on_the_traction": "The methods span 3.8 GPa, or 16% of their mean size.", "opening_at_the_peak_r2SCAN_ang": 0.68, "Griffith_toughness_r2SCAN_MPa_sqrt_m": [0.94, 0.96], "stiffness_along_the_normal_r2SCAN_GPa": 238, "cut": {"bonds_broken_in_the_cell": "4 Ti–Al of 2.87 Å, 4 Al–Al of 2.87 Å", "outermost_atoms": "2 Al on the upper face and 1 Ti + 1 Al on the lower", "gap_between_its_atomic_planes_ang": 2.14, "bonds_broken_per_nm2": 54.8, "rigid_work_per_broken_bond_r2SCAN_eV": 0.45}, "perfect_crystal_r2SCAN": {"space_group": "I4/mmm (139)", "conventional_cell_to_which_the_indices_refer": {"a_ang": 3.821, "c_ang": 8.559}, "atoms": [{"element": "Ti", "neighbours_ang": "4 Al at 2.702, 8 Al at 2.869", "bader_charge_e": 0.85}, {"element": "Al", "neighbours_ang": "4 Ti at 2.702, 8 Al at 2.869", "bader_charge_e": -0.26}, {"element": "Al", "neighbours_ang": "4 Al at 2.702, 4 Al at 2.869, 4 Ti at 2.869", "bader_charge_e": -0.3}]}, "rigid_opening_r2SCAN": {"columns": ["opening_ang", "energy_J_per_m2", "traction_GPa", "largest_moment_muB"], "rows": ["0 | 0.0 | -0.08 | –", "0.15 | 0.088 | 11.1 | –", "0.3 | 0.313 | 18.2 | –", "0.45 | 0.62 | 22.2 | –", "0.6 | 0.962 | 24.0 | –", "0.68 | 1.156 | 24.2 | –", "0.8 | 1.445 | 23.8 | –", "1.05 | 2.013 | 21.3 | –", "1.4 | 2.677 | 16.4 | –", "1.9 | 3.315 | 9.1 | 0.52", "2.6 | 3.706 | 3.09 | 0.82", "3.6 | 3.866 | 0.68 | 0.88", "apart | 3.913 | – | 0.89"]}, "starts_on_the_coarser_mesh_r2SCAN": [{"start": "the rigid cut", "work_J_per_m2": 3.91}, {"start": "a trial of moments", "work_J_per_m2": 3.81, "ended": "as the one given"}, {"start": "a shake of the best", "work_J_per_m2": 3.81}], "relaxed_slab_r2SCAN": {"work_function_eV": {"upper_face": 4.22, "lower_face": 3.98}, "moment_muB_per_cell": 1.63, "outermost_atoms_of_the_upper_face": [{"element": "Al", "depth_ang": 0.0, "moved_outwards_ang": -0.15, "moved_sideways_ang": 0.0, "neighbours_ang": "4 Al at 2.702, 2 Ti at 2.753, 2 Al at 2.838", "bader_charge_e": -0.18, "moment_muB": 0.0}, {"element": "Ti", "depth_ang": 1.98, "moved_outwards_ang": 0.01, "moved_sideways_ang": 0.0, "neighbours_ang": "4 Al at 2.704, 4 Al at 2.753, 4 Al at 2.886", "bader_charge_e": 0.82, "moment_muB": -0.01}, {"element": "Al", "depth_ang": 2.1, "moved_outwards_ang": -0.1, "moved_sideways_ang": 0.0, "neighbours_ang": "4 Ti at 2.704, 4 Al at 2.801, 4 Al at 2.838", "bader_charge_e": -0.22, "moment_muB": 0.0}], "outermost_atoms_of_the_lower_face": [{"element": "Ti", "depth_ang": 0.0, "moved_outwards_ang": -0.04, "moved_sideways_ang": 0.0, "neighbours_ang": "4 Al at 2.703, 4 Al at 2.846", "bader_charge_e": 0.8, "moment_muB": 0.93}, {"element": "Al", "depth_ang": 0.06, "moved_outwards_ang": -0.1, "moved_sideways_ang": 0.0, "neighbours_ang": "4 Ti at 2.703, 4 Al at 2.799", "bader_charge_e": -0.49, "moment_muB": 0.0}, {"element": "Al", "depth_ang": 2.11, "moved_outwards_ang": -0.01, "moved_sideways_ang": 0.0, "neighbours_ang": "4 Al at 2.702, 2 Al at 2.799, 2 Ti at 2.846, 2 Ti at 2.871, 2 Al at 2.873", "bader_charge_e": -0.31, "moment_muB": -0.01}], "structure": {"cell_ang": [[3.821, 0.0, 0.0], [0.0, 3.821, 0.0], [0.0, 0.0, 27.5]], "atoms_ang": ["Ti 1.911 -1.911 6.287", "Al 0.000 0.000 6.350", "Al 0.000 -1.911 8.396", "Al 1.911 0.000 8.396", "Ti 3.821 -3.821 10.539", "Al 1.911 -1.911 10.542", "Al 1.911 -3.821 12.670", "Al 3.821 -1.911 12.670", "Ti 5.732 -5.732 14.809", "Al 3.821 -3.821 14.809", "Al 3.821 -5.732 16.938", "Al 5.732 -3.821 16.938", "Ti 7.642 -7.642 19.101", "Al 5.732 -5.732 18.986", "Al 5.732 -7.642 21.084", "Al 7.642 -5.732 21.084"]}}, "notes_on_the_results": {"doubts": ["From either of two starts, a single point for PBEsol's value kept under half the moments of the state that it repeats, so it may be another magnetic state's.", "r²SCAN gave the host's atoms at the faces moments of up to 0.93 μB, though the crystal isn't a magnet. It tends to overstate metals' magnetism."]}, "run_times": ["r²SCAN relaxation of the crystal, in VASP (4 atoms): 1,099 s on 16 vCPUs (AMD EPYC).", "a search of cuts and their faces on the learned potential PET-MAD, 2 runs (16 atoms): 118 to 126 s each on 16 vCPUs (Intel Xeon).", "r²SCAN relaxation of a slab, in VASP, 2 runs (16 atoms): 339 to 944 s each on 16 vCPUs (AMD EPYC, Intel Xeon).", "r²SCAN relaxation of a slab, from a shake, in VASP (16 atoms): 1,126 s on 16 vCPUs (AMD EPYC).", "r²SCAN single point of the closed cell, in VASP (16 atoms): 472 s on 16 vCPUs (Intel Xeon).", "r²SCAN single point of a slab, in VASP, 2 runs (16 atoms): 904 to 2,180 s each on 16 vCPUs (AMD EPYC, Intel Xeon).", "r²SCAN single point of a partly opened cut, in VASP, 11 runs (16 atoms): 329 to 1,241 s each on 16 vCPUs (AMD EPYC).", "PBEsol relaxation of the crystal, in VASP (4 atoms): 74 s on 16 vCPUs (AMD EPYC).", "PBEsol single point of the closed cell, in VASP (16 atoms): 155 s on 16 vCPUs (AMD EPYC).", "PBEsol single point of a slab, in VASP, 4 runs (16 atoms): 345 to 449 s each on 16 vCPUs (AMD EPYC).", "PBEsol single point of a partly opened cut, in VASP (16 atoms): 142 s on 16 vCPUs (AMD EPYC).", "RPBE relaxation of the crystal, in VASP (4 atoms): 87 s on 16 vCPUs (AMD EPYC).", "RPBE single point of the closed cell, in VASP (16 atoms): 94 s on 16 vCPUs (AMD EPYC).", "RPBE single point of a slab, in VASP, 3 runs (16 atoms): 383 to 554 s each on 16 vCPUs (AMD EPYC).", "RPBE single point of a partly opened cut, in VASP (16 atoms): 185 s on 16 vCPUs (AMD EPYC).", "r²SCAN+rVV10 single point of the closed cell, in VASP (16 atoms): 160 s on 16 vCPUs (AMD EPYC).", "r²SCAN+rVV10 single point of a slab, in VASP, 2 runs (16 atoms): 623 to 888 s each on 16 vCPUs (AMD EPYC, Intel Xeon).", "r²SCAN+rVV10 single point of a partly opened cut, in VASP (16 atoms): 370 s on 16 vCPUs (AMD EPYC).", "a search of faces in a wider cell on the learned potential PET-MAD, 5 runs (32 to 64 atoms): 284 to 1,228 s each on 16 vCPUs (AMD EPYC, Intel Xeon).", "r²SCAN phonons and stiffness of the unstrained crystal, in VASP (32 atoms): 3,441 s on 32 vCPUs (AMD EPYC)."]}